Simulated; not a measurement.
{"formula": "V4WIr5", "space_group": "P4/mmm", "property": "Bader charges", "method": {"name": "r²SCAN, with Bader's analysis of the density", "program": "our DFT code", "known_error": "In our tests on over 100 crystals, our DFT code's and VASP's mean charges of an element differed by 0.01 e in the median, and by about 0.3 e at most, in perchlorates, where our DFT code's match a calculation with all the electrons."}, "notes": ["Sites are numbered by element in the order of the structure's list, and are given only where an element's atoms differ by 0.05 e or more.", "A Bader charge is not an oxidation state: in a salt it's usually smaller, and in an alloy it also counts how the atoms share the space.", "Our own script averages the atoms' charges, and gives any maximum of the density on a bond between two like atoms of a non-metal or metalloid to those atoms.", "Electrons between the atoms, as in an electride, count as an atom's unless the density has a maximum there.", "The values leave out spin–orbit coupling."], "caution": "The crystal's structure or ground state is in some doubt; see the notes after the results.", "structure": {"cell": {"a": 2.752, "c": 18.408}, "sites": [["V", "2g", 0, 0, 0.2048], ["V", "2g", 0, 0, 0.4016], ["W", "1a", 0, 0, 0], ["Ir", "1d", 0.5, 0.5, 0.5], ["Ir", "2h", 0.5, 0.5, 0.1057], ["Ir", "2h", 0.5, 0.5, 0.3042]], "relaxed_in": "r²SCAN", "starting_structure": "a calculated one from the Alexandria database"}, "values": {"mean_charges_e": {"V": 1.2, "W": 0.92, "Ir": -1.14}, "charges_of_unlike_sites_e": {"Ir1": -1.21, "Ir2": -1.05, "Ir3": -1.2}, "mean_basin_volumes_Å3": {"V": 9.1, "W": 13.0, "Ir": 18.0}}, "ground_state": {"method": "r²SCAN", "program": "our DFT code", "energy_above_hull_meV_per_atom": 44, "magnetic_order": "ferromagnetic", "kind_of_order_is_decided_in_this_method": false}, "notes_on_the_results": {"notes": ["The remaining notes are on the crystal's structure and ground state.", "The magnetic order is undecided, since the lowest states are too close to rank with confidence. DFT often gives a metal weak moments that the real one lacks, so this one's may not be real."]}, "run_times": {"this_property": ["Our DFT code, r²SCAN single point with Bader charges, 2 runs (10 atoms, 676 k-points, spin-polarised): 27 to 39 s each on 16 vCPUs (AMD EPYC)."]}}